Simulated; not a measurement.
{"formula": "CsCaBi", "space_group": "P4/nmm", "property": "orbital make-up of the electronic states", "method": {"name": "r²SCAN+rVV10, with Löwdin's projections of the states", "program": "our DFT code", "known_error": "In our tests on 61 crystals, our DFT code and VASP agreed within 0.05 eV on a centre and 1 point on a share nine times in ten, but another choice of orbitals often changes a share by 10 to 60% of itself, and typically moves a centre by 0.1 eV, or by 0.3 for an early metal's d and 0.7 for a metal's p."}, "notes": ["Our DFT code projects the states on free atoms' orbitals, made orthogonal by Löwdin's method, and our own script averages over energy, so counts and shares are approximate.", "A shell's centre is the mean energy of the middle 80% of its filled states, over all its element's atoms, and its marks are the means around their 10% and 90% points. Its count includes its share of the bonds, so a formally empty shell has one too.", "Energies are from the valence-band top, and states are counted down to −17 eV. A shell may have gaps between its marks, so its centre is a mean and needn't be a level. Weight in a distant band can pull a mark far out, and the centre too.", "The shares of the highest filled and the lowest empty state are means over any states that are degenerate with them. Those within 0.3 eV can differ, since a flatter band nearby can outweigh that state.", "The empty d shell of Ca is projected on for the shares, and not for the counts.", "The empty d shell of Cs isn't projected on, so the other atoms' shares take in part of that weight.", "The d shell of Ca is wide enough to take in part of the neighbours' states, so its weight in the filled states can be too high.", "These states are calculated without spin–orbit coupling, which would split Bi 6p and Cs 5p.", "The remaining notes are on the crystal's structure and ground state.", "Without spin–orbit coupling, the gap in r²SCAN+rVV10 of a compound of Pb, Bi or Po can be far wider than the real one, as it is in PbTe and Bi₂Te₃.", "With spin–orbit coupling a gap in r²SCAN+rVV10 is usually too narrow, so it needn't be nearer the real one than the gap without."], "caution": "Some of these results are doubtful; see the notes after them.", "structure": {"origin_choice": 2, "cell": {"a": 5.478, "c": 8.882}, "sites": [["Cs", "2c", 0.25, 0.25, 0.3652], ["Ca", "2a", 0.75, 0.25, 0], ["Bi", "2c", 0.25, 0.25, 0.809]], "relaxed_in": "r²SCAN+rVV10", "starting_structure": "a calculated one, made by putting other elements into a structure from the Materials Project or the Crystallography Open Database and relaxing it with the learned potential PET-OMat"}, "values": {"filled_shells": {"Cs 5p": {"electrons_per_atom": 6.0, "centre_eV": -9.2, "lower_mark_eV": -9.6, "upper_mark_eV": -8.9}, "Bi 6s": {"electrons_per_atom": 1.8, "centre_eV": -9.13, "lower_mark_eV": -9.7, "upper_mark_eV": -8.8}, "Bi 6p": {"electrons_per_atom": 4.9, "centre_eV": -0.52, "lower_mark_eV": -1.4, "upper_mark_eV": -0.1}}, "shares_within_0.3_eV_of_the_valence_band_top_percent": {"Bi 6p": 79, "Ca 3d": 16, "the rest": 5}, "shares_within_0.3_eV_of_the_conduction_band_bottom_percent": {"Bi 6s": 22, "Ca 3d": 4, "Bi 6p": 4, "the rest": 70}, "shares_of_the_highest_filled_state_percent": {"Bi 6p": 79, "Ca 3d": 17, "Bi 6s": 1, "the rest": 3}, "shares_of_the_lowest_empty_state_percent": {"Bi 6s": 25, "the rest": 75}}, "ground_state": {"method": "r²SCAN+rVV10", "program": "our DFT code", "energy_above_hull_meV_per_atom": 0, "magnetic_order": "none"}, "notes_on_the_results": {"notes": ["The highest energy at which Cs 5p holds most of the states is −8.70 eV, and the next band begins 7.10 eV above that.", "The rest of the states lies in shells that aren't named, such as most elements' outer s, or in no orbital, as between the atoms. At the conduction-band bottom it is so large that the named shells are a poor description. Most metals' empty p shells aren't projected on, so their neighbours' counts and shares take in part of that weight."]}, "run_times": {"this_property": ["Our DFT code, r²SCAN+rVV10 single point with density of states, 2 runs (6 atoms, 75 k-points, 700-point k-mesh for the density of states): 10 to 12 s each on 16 vCPUs (Intel Xeon).", "Of these, the runs added for the analysis of the shells (methods run: r²SCAN+rVV10) used 3.2 vCPU-minutes.", "Of these, the runs added for the analysis of the band edges (methods run: r²SCAN+rVV10) used 2.7 vCPU-minutes.", "A calculation may also rest on runs that weren't added for it."]}}